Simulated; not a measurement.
{"material": "amorphous SiO₂/largely crystalline HfO₂ with an oxide layer of 75% Tc and 25% B", "family": "dipole layers between amorphous silica and largely crystalline hafnia", "design": {"dopant": "B", "codopant": "Tc", "share": 75}, "added_cations_1e14_per_cm2": {"B": 1.81, "Tc": 5.44}, "method": "Learned potentials made this structure. NEP89 quenched the two films, and PET-MAD relaxed them, and then, with every mass set to 25 u, melted the middle of the stack at 5000 K, held it at 3200 K for 4.5 ps, cooled it to 1400 K in 9 ps and then to 100 K, and relaxed it. r²SCAN at 500 eV (PAW, Γ point, dipole correction) then relaxed it for up to 12 steps, towards 0.12 eV/Å. Atoms tagged 0 stayed where the potentials put them, and those tagged 2 moved as one body. The undoped stacks' and crystalline oxides' values were calculated beforehand in the DFT code, with the same PAW files. A threshold shift is the vacuum step of a blank, which is the same stack with a layer of HfO₂, less this stack's. In trials with Tc alone, no chain of bonds joined the silica to the hafnia in 8 of 11 cells. The shift of such a cell is that of two separate faces with the oxide between them, and not of a bonded gate stack.", "check_against_measurements": "This method missed its check: for six elements, differences between mean shifts were 0.32 V off, where 0.25 was allowed and predicting no change gives 0.44. That supports a large change's direction, and not its size. The other quantities are unchecked. No measured shift was compared for B. No measured shift was compared for Tc.", "limits": "There is no silicon channel, gate metal or fixed charge, and the layer was put at the interface by hand. The potentials have no explicit long-range electrostatics. PET-MAD's energies favour large dipoles more than r²SCAN's do, so it probably exaggerates differences between layers. The slab's free faces can set its gap. The melt's height is fixed by an assumed volume for each oxide, which the added thickness mostly repeats.", "note": "This is one small glass. Its step scatters from glass to glass by 0.6 to 1.2 V, depending on the layer, so only the mean of many is a prediction. A state's shares are as the DFT code divides it among the atoms, and another division would give other shares.", "zero_of_the_shifts": "The blank only adds HfO₂ to HfO₂, which should shift nothing, yet its vacuum step lies 0.26 ± 0.05 V from that of the stack with no layer, for an unknown cause. So the zero of these shifts is unsure by about that much, and those from the blank were mostly more negative than the measured ones.", "r2SCAN": {"vacuum_step_hafnia_less_silica_eV": -0.811, "slab_gap_eV": 0.745, "highest_filled_state_shares": {"O": 0.95, "Si": 0.0, "Hf": 0.04, "Tc": 0.0, "B": 0.0}, "lowest_empty_state_shares": {"O": 0.49, "Si": 0.0, "Hf": 0.02, "Tc": 0.49, "B": 0.0}, "threshold_shift_V": -0.456, "largest_force_left_eV_per_angstrom": 0.208, "dopants": {"B": {"effective_coordination_number": 2.98, "oxygen_bond_angstrom": 1.371, "share_of_its_oxygens_on_Si": 0.83, "share_of_its_oxygens_on_Hf": 0.17}, "Tc": {"effective_coordination_number": 3.97, "oxygen_bond_angstrom": 1.731, "share_of_its_oxygens_on_Si": 0.08, "share_of_its_oxygens_on_Hf": 0.5}}, "Si_O_Si_bridges": 43, "oxygens_on_one_Si": 10, "O_O_bonds": 0}, "structure_from_the_learned_potentials": {"cell_angstrom": [10.5, 10.5, 32.0], "elements": "O O Si O O O O O O Si Si O Si Si Si O O O Si O O O Si O O O Si Si O O Si O O O Si O Si O O Si O O O O O Si O Si O Si Si O O Si Si Si O O O O O Si O O O O Si Si O O O O Hf O O Hf Hf O O Hf O O O Hf O O O O O O O O O Hf O O O Hf Hf O O Hf O Hf O O Hf O Hf O Hf O O O Hf O Hf Hf O O O O O Hf Hf O Hf Hf Hf Hf O O O O O O Hf O O O O Hf O O O O Tc O B O O O O O O Tc Tc O Tc Tc O O O O O O O B O O O O Tc O O O", "tags": "01111011100000101111101111100001011011100010001001100011011011101101010121122121111122211211222211222111122221212111122222112112111111221122222211111111111111111111111111111111", "positions_angstrom": [[4.499, 5.243, 8.272], [2.211, 2.549, 9.597], [5.366, 4.641, 12.201], [6.759, 9.028, 13.967], [1.847, 7.639, 16.902], [5.368, 9.921, 8.101], [7.027, 6.043, 17.904], [1.151, 1.549, 11.756], [3.47, 6.275, 10.322], [0.792, 3.009, 8.922], [7.914, 2.068, 6.648], [8.447, 5.785, 8.781], [2.76, 0.124, 5.907], [0.438, 2.083, 6.137], [7.767, 6.911, 9.736], [2.792, 8.955, 5.494], [1.644, 6.562, 12.092], [8.684, 8.274, 9.596], [1.249, 8.116, 12.429], [7.982, 6.376, 11.229], [10.342, 8.485, 11.711], [0.823, 3.657, 5.752], [3.598, 10.027, 11.405], [6.074, 1.287, 10.106], [7.697, 9.28, 11.632], [5.181, 3.025, 12.196], [2.437, 2.35, 11.181], [3.788, 9.513, 8.295], [1.086, 4.467, 8.203], [6.609, 2.054, 5.642], [2.963, 7.455, 6.325], [6.518, 5.233, 13.152], [4.731, 3.863, 6.017], [3.546, 1.171, 11.508], [4.926, 5.971, 9.639], [4.02, 1.155, 5.489], [2.831, 5.55, 11.655], [2.384, 9.225, 12.13], [5.004, 9.491, 12.022], [8.201, 5.135, 7.324], [9.337, 1.757, 5.894], [6.716, 5.608, 6.755], [9.606, 0.224, 10.603], [8.079, 3.522, 7.352], [2.84, 0.066, 7.526], [6.01, 0.874, 8.517], [6.14, 7.083, 9.428], [5.057, 2.26, 6.175], [9.622, 5.495, 6.554], [10.146, 1.633, 11.202], [6.316, 2.043, 11.547], [3.342, 8.028, 7.802], [1.396, 0.926, 5.447], [5.08, 5.308, 6.742], [3.64, 4.103, 18.604], [7.966, 5.837, 12.734], [7.493, 1.018, 7.838], [2.969, 5.517, 18.304], [4.084, 5.521, 12.685], [1.676, 6.366, 6.342], [5.632, 4.913, 10.628], [6.504, 9.795, 12.575], [10.11, 2.777, 10.004], [4.261, 6.503, 5.944], [3.483, 9.605, 9.863], [7.541, 3.128, 11.444], [0.707, 5.04, 6.691], [9.119, 9.192, 10.887], [0.707, 1.94, 7.719], [2.436, 3.947, 11.636], [5.08, 1.998, 7.788], [6.617, 0.909, 12.661], [8.946, 4.708, 25.014], [3.965, 7.873, 21.042], [5.412, 0.083, 22.928], [3.694, 2.121, 26.119], [7.194, 2.122, 26.121], [2.594, 9.179, 18.952], [5.444, 6.07, 26.494], [2.786, 7.237, 19.405], [1.96, 10.099, 22.913], [7.207, 5.45, 20.999], [8.937, 10.166, 22.935], [0.421, 6.249, 22.257], [0.19, 8.844, 24.738], [8.947, 3.266, 26.543], [3.694, 8.844, 24.735], [3.02, 0.473, 16.751], [7.215, 7.573, 15.714], [3.698, 6.122, 24.536], [0.631, 0.62, 18.14], [4.629, 0.553, 18.483], [7.189, 8.843, 24.736], [8.939, 9.956, 25.021], [7.192, 6.124, 24.536], [8.94, 0.822, 26.494], [1.942, 4.921, 22.869], [2.021, 3.427, 21.318], [5.442, 9.96, 25.024], [7.199, 3.594, 24.728], [1.943, 3.263, 26.537], [0.313, 0.673, 22.36], [8.878, 4.43, 16.514], [5.361, 3.991, 21.158], [9.237, 1.886, 21.837], [0.195, 6.124, 24.534], [5.447, 4.71, 25.012], [5.443, 0.825, 26.5], [0.191, 7.367, 26.124], [8.773, 4.821, 22.908], [3.693, 7.368, 26.124], [5.152, 4.056, 19.181], [8.938, 8.512, 26.548], [6.844, 2.634, 21.562], [5.156, 9.37, 19.774], [3.861, 0.134, 20.666], [2.569, 0.67, 19.078], [0.193, 2.121, 26.118], [1.942, 6.068, 26.49], [3.697, 3.592, 24.726], [1.943, 0.821, 26.491], [0.19, 0.873, 24.535], [4.727, 5.868, 15.889], [7.278, 0.64, 22.234], [7.189, 7.368, 26.125], [1.727, 2.201, 22.88], [5.711, 7.443, 16.983], [1.942, 9.955, 25.019], [8.747, 3.651, 21.253], [3.482, 6.517, 22.46], [6.783, 9.96, 20.7], [4.015, 2.7, 21.785], [3.513, 5.112, 20.96], [6.027, 9.382, 17.682], [3.7, 0.873, 24.537], [1.942, 8.511, 26.547], [3.499, 0.862, 22.478], [4.39, 8.757, 15.94], [7.19, 0.874, 24.538], [0.195, 3.593, 24.724], [5.44, 8.515, 26.553], [1.946, 4.707, 25.012], [8.943, 6.07, 26.492], [5.445, 3.268, 26.539], [9.382, 2.218, 12.501], [1.484, 1.327, 20.685], [8.506, 5.1, 18.002], [5.487, 0.857, 15.63], [7.419, 7.908, 14.447], [8.868, 7.235, 22.304], [4.835, 7.52, 18.775], [5.504, 5.179, 22.866], [2.679, 2.98, 19.283], [1.092, 8.153, 14.066], [1.551, 5.521, 15.184], [9.737, 10.394, 18.936], [4.68, 4.121, 15.7], [8.953, 4.535, 12.821], [4.65, 10.367, 16.678], [0.995, 7.062, 15.55], [9.219, 9.052, 18.063], [8.362, 3.809, 19.195], [0.161, 4.315, 21.068], [1.828, 7.428, 22.925], [9.776, 6.064, 18.515], [9.883, 6.97, 15.968], [3.808, 3.588, 14.382], [8.612, 3.322, 12.286], [8.257, 7.12, 13.659], [8.507, 1.044, 18.971], [1.21, 6.794, 20.518], [10.179, 9.932, 20.558], [7.335, 6.401, 22.52], [3.848, 3.365, 17.079], [6.236, 7.668, 22.469], [6.248, 3.558, 15.595]]}, "structure_after_r2SCAN": {"cell_angstrom": [10.5, 10.5, 32.0], "elements": "O O Si O O O O O O Si Si O Si Si Si O O O Si O O O Si O O O Si Si O O Si O O O Si O Si O O Si O O O O O Si O Si O Si Si O O Si Si Si O O O O O Si O O O O Si Si O O O O Hf O O Hf Hf O O Hf O O O Hf O O O O O O O O O Hf O O O Hf Hf O O Hf O Hf O O Hf O Hf O Hf O O O Hf O Hf Hf O O O O O Hf Hf O Hf Hf Hf Hf O O O O O O Hf O O O O Hf O O O O Tc O B O O O O O O Tc Tc O Tc Tc O O O O O O O B O O O O Tc O O O", "tags": "01111011100000101111101111100001011011100010001001100011011011101101010121122121111122211211222211222111122221212111122222112112111111221122222211111111111111111111111111111111", "positions_angstrom": [[4.499, 5.243, 8.272], [2.203, 2.525, 9.6], [5.241, 4.518, 12.263], [6.535, 8.935, 14.103], [1.574, 7.436, 16.854], [5.368, 9.921, 8.101], [7.131, 5.636, 18.08], [1.078, 1.395, 11.669], [3.397, 6.152, 10.359], [0.792, 3.009, 8.922], [7.914, 2.068, 6.648], [8.447, 5.785, 8.781], [2.76, 0.124, 5.907], [0.438, 2.083, 6.137], [7.714, 6.832, 9.806], [2.792, 8.955, 5.494], [1.534, 6.464, 12.07], [8.554, 8.237, 9.691], [1.159, 8.014, 12.437], [7.907, 6.285, 11.306], [10.278, 8.448, 11.716], [0.823, 3.657, 5.752], [3.532, 9.926, 11.423], [6.054, 1.24, 10.118], [7.658, 9.177, 11.827], [5.08, 2.903, 12.211], [2.368, 2.246, 11.183], [3.788, 9.513, 8.295], [1.086, 4.467, 8.203], [6.609, 2.054, 5.642], [2.963, 7.455, 6.325], [6.387, 5.098, 13.221], [4.731, 3.863, 6.017], [3.468, 1.067, 11.534], [4.87, 5.883, 9.694], [4.02, 1.155, 5.489], [2.724, 5.432, 11.685], [2.33, 9.092, 12.146], [4.938, 9.394, 12.041], [8.201, 5.135, 7.324], [9.337, 1.757, 5.894], [6.716, 5.608, 6.755], [9.428, 0.197, 10.644], [8.079, 3.522, 7.352], [2.84, 0.066, 7.526], [6.01, 0.874, 8.517], [6.088, 6.991, 9.512], [5.057, 2.26, 6.175], [9.622, 5.495, 6.554], [10.068, 1.592, 11.174], [6.256, 1.953, 11.589], [3.342, 8.028, 7.802], [1.396, 0.926, 5.447], [5.08, 5.308, 6.742], [3.335, 3.487, 18.93], [7.811, 5.767, 12.828], [7.493, 1.018, 7.838], [2.68, 4.934, 18.73], [3.949, 5.375, 12.745], [1.676, 6.366, 6.342], [5.541, 4.814, 10.693], [6.403, 9.697, 12.687], [10.088, 2.745, 9.981], [4.261, 6.503, 5.944], [3.456, 9.556, 9.863], [7.472, 3.046, 11.536], [0.707, 5.04, 6.691], [9.012, 9.151, 10.969], [0.707, 1.94, 7.719], [2.307, 3.831, 11.684], [5.08, 1.998, 7.788], [6.529, 0.816, 12.71], [8.647, 4.16, 25.518], [3.841, 7.354, 21.574], [5.11, -0.417, 23.432], [3.395, 1.573, 26.624], [6.895, 1.574, 26.626], [2.646, 8.524, 19.402], [5.144, 5.522, 26.999], [2.737, 6.55, 19.947], [1.664, 9.607, 23.405], [6.847, 4.963, 21.451], [8.618, 9.642, 23.439], [0.283, 5.797, 22.724], [-0.109, 8.296, 25.242], [8.648, 2.717, 27.048], [3.395, 8.295, 25.239], [2.671, -0.007, 17.336], [6.891, 7.439, 15.876], [3.399, 5.574, 25.04], [0.368, -0.528, 18.683], [4.336, 0.12, 19.049], [6.889, 8.294, 25.241], [8.64, 9.408, 25.526], [6.893, 5.575, 25.04], [8.64, 0.274, 26.998], [1.727, 4.404, 23.298], [1.66, 2.862, 21.727], [5.143, 9.412, 25.528], [6.9, 3.045, 25.232], [1.644, 2.715, 27.042], [-0.018, 0.115, 22.851], [8.929, 3.75, 16.942], [5.032, 3.455, 21.558], [8.925, 1.375, 22.35], [-0.105, 5.576, 25.039], [5.148, 4.162, 25.517], [5.144, 0.277, 27.005], [-0.108, 6.819, 26.628], [8.283, 4.218, 23.402], [3.394, 6.82, 26.628], [4.821, 3.437, 19.574], [8.639, 7.963, 27.053], [6.534, 2.128, 21.969], [4.851, 8.832, 20.259], [3.478, -0.412, 21.196], [2.252, 0.046, 19.589], [-0.107, 1.572, 26.622], [1.643, 5.52, 26.995], [3.397, 3.044, 25.23], [1.643, 0.273, 26.995], [-0.109, 0.325, 25.039], [4.675, 5.475, 16.462], [6.971, 0.139, 22.738], [6.89, 6.819, 26.63], [1.406, 1.669, 23.283], [5.722, 7.116, 17.461], [1.643, 9.407, 25.523], [8.436, 3.109, 21.695], [3.343, 5.998, 22.99], [6.47, 9.469, 21.222], [3.657, 2.213, 22.194], [3.32, 4.744, 21.358], [5.799, 9.004, 18.245], [3.401, 0.325, 25.041], [1.643, 7.963, 27.051], [3.215, 0.365, 22.992], [4.21, 8.326, 16.503], [6.891, 0.325, 25.042], [-0.105, 3.045, 25.228], [5.14, 7.966, 27.057], [1.647, 4.159, 25.517], [8.644, 5.522, 26.997], [5.146, 2.719, 27.043], [9.4, 2.227, 12.502], [1.022, 0.819, 21.058], [8.536, 4.606, 18.318], [5.125, 0.451, 16.215], [7.14, 7.791, 14.61], [8.578, 6.65, 22.814], [4.78, 6.914, 19.243], [5.207, 4.563, 23.355], [2.362, 2.396, 19.656], [0.911, 7.986, 14.068], [1.738, 5.383, 15.046], [9.407, 9.619, 19.584], [4.66, 3.757, 16.162], [8.84, 4.495, 12.925], [4.322, 9.929, 17.262], [0.885, 6.771, 15.472], [8.588, 8.335, 18.865], [8.235, 3.458, 19.635], [-0.172, 3.839, 21.626], [1.671, 6.92, 23.443], [9.843, 5.55, 18.748], [9.8, 6.35, 15.835], [4.09, 3.412, 14.634], [8.558, 3.284, 12.352], [7.996, 7.026, 13.806], [8.44, 0.496, 19.579], [1.042, 6.3, 20.987], [9.888, 9.205, 21.211], [7.072, 5.802, 23.008], [3.571, 2.936, 17.334], [5.892, 7.012, 23.103], [6.222, 3.185, 16.305]]}, "run_times": ["melt and quench of 2 cells with the learned potential PET-MAD, 64 runs (176 atoms): 3,810 to 7,221 s each on 4 vCPUs (AMD EPYC).", "r²SCAN relaxation, 127 runs (176 atoms): 197 to 989 s each on 16 vCPUs (AMD EPYC, Intel Xeon).", "HSE06 single point, 3 runs (176 atoms): 1,290 to 1,454 s each on 16 vCPUs (AMD EPYC, Intel Xeon)."]}